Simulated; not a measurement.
{"film": "amorphous In–Ga–Zn oxide (In:Ga:Zn = 4:1:1)", "defect": "one added H", "method": "Plane-wave PAW DFT in VASP 6.6.1, with the potentials In_d, Ga_d_GW, Zn, O and H, at 450 eV, in a periodic amorphous cell of about 72 metal atoms, made self-consistent at the one k-point (¼, ¼, ¼). Each run begins with a rough one in PBEsol, which in a charged cell gives a BRMIX warning, as it starts from neutral atoms. Every run is a single point at a structure that r²SCAN relaxed in our DFT code, in a cell that a learned potential had quenched. A defect's structure is a minimum from a search about one site. It needn't be the lowest there, nor its charge the stable one. The cell has one defect for about 100 O, and a uniform background cancels any charge. Its O are matched to the perfect film's by the least movement, which also names any vacant site, and a distance from the defect is from the nearest of that site and its H. r²SCAN and LAK are meta-GGAs, and HSE06 is a screened hybrid. A quadrupole coupling, as NMR sees it, is C_Q = eQV_zz/h, where V_zz is the largest principal value in size of the electric field gradient at the nucleus, with the atoms at rest and no spin. η is that tensor's asymmetry, from 0 to 1, and near 1 the sign of C_Q means little. Q is 2.85783 for ²H, −25.58 for ¹⁷O, 772 for ¹¹⁵In, 107 for ⁷¹Ga and 122 for ⁶⁷Zn, in mb (Pyykkö, Mol. Phys. 116, 1328, 2018), the last good to 8%. The cores are frozen, so their polarisation is left out. The atoms described are any H, any hydroxyl's O, the nearest metal to any H on metal and, where electrons are trapped, the nearby metal or pair of metals whose spheres gain most s electrons in r²SCAN. Beside an H, those must also match the metals that hold the electrons in our DFT code. If that leaves no O or no metal, the most changed one is added, which is that within 4 Å whose 1s level the defect moves most, up or down. In, Ga and Zn count as bonded to O within 2.65, 2.35 and 2.5 Å, and to H within 2.45, 2.2 and 2.25, and H to O within 1.3.", "film's_making": "The film is modelled by 7 cubic, periodic and stoichiometric cells of 174 atoms, with no surface and no hydrogen of their own. A learned potential cooled each from a melt, at 10 K/ps from 1,900 to 700 K, at no pressure. 1 more of this film's cells was dropped for beginning to crystallise. r²SCAN relaxed the cells to zero pressure, though a cube keeps a shear stress of about 1 GPa, and aged them: it put a vacancy (neutral, and +2) or a proton at each O, or a hydride beside each metal atom, relaxed, undid that and relaxed again, and kept any form that was over 0.04 eV lower with no O–O or metal–metal bond. A wider search can still find lower ones. A sputtered or ALD film isn't made so, and its structure may differ.", "known_errors": "Against PySCF's r²SCAN with all electrons in 11 small molecules, the gradients at In, Ga and Zn were on average 10 to 12% too small with the usual potentials, and 2 to 4% with semicore ones, which free the next s and p shells. With either they were about 4% too small at O, and 3% too large at H. In four cells of amorphous InGaZnO₄, semicore potentials raised In's by 10%, Ga's by 9% and Zn's by 4%. No value here is corrected for that. In five defects' cells with the usual potentials, a cutoff of 600 eV or four k-points moved an element's in r²SCAN by under 1% on average. No larger cell was tried, and no second code has repeated a film.", "lab_check": "Against seven measured couplings of Zn, Ga and O in crystalline oxides and hydroxides, r²SCAN's median miss was 20%, which misses our bar of 15%, LAK's 20% and HSE06's 18%. r²SCAN's were 20 to 26% too small at three Ga, 43% at the one Zn, and up to 17% too large at three O. With semicore potentials, which we tried afterwards, its median miss was 18%. We found none at In or H, or in a film.", "series": "Quadrupole couplings: added H atoms in amorphous In–Ga–Zn oxide (In:Ga:Zn = 4:1:1)", "cell": {"name": "cell 6, site 170", "atoms_with_no_defect": "In48 Ga12 Zn12 O102", "side_Å": 13.17, "film's_density_g/cm³": 6.37}, "charge": "−1", "hydrogen_is": "a hydroxyl", "atoms_within_4_Å_of_the_defect_or_described_below,_by_their_numbers_in_this_cell,_xyz_in_Å": "H 174: 0.00 0.00 0.00; O 170: -0.76 -0.20 0.59; O 122: 1.32 0.69 -1.16; In 2: 0.15 -1.91 1.53; In 28: -0.34 0.61 -2.38; Zn 71: 1.25 2.21 -0.05; O 155: 1.21 -2.31 -0.24; O 127: -1.85 -0.69 -2.02; O 110: 1.21 -0.24 2.54; In 40: -0.82 1.26 2.40; O 111: -1.70 2.04 -1.34; In 45: -2.92 0.33 -0.51; O 134: -0.18 2.90 1.22; O 147: -2.79 1.80 1.11; O 157: 2.82 1.93 1.13; Ga 50: 2.96 -2.10 -0.56; Ga 53: -1.72 3.28 0.09; O 119: -1.85 -2.35 2.51; In 34: 3.27 0.23 2.17; O 146: 1.15 -0.22 -3.81; In 25: -2.96 -0.58 2.91", "about_this_form": ["Its H is bonded as at charge +1, and metals nearby trap the two further electrons. Except in Ga-rich films with no In, such forms nearly always lie over their site's form at +1 in HSE06, even with the Fermi level at the conduction edge.", "The film doesn't go back once this defect is undone, so its changes include a lasting rearrangement."], "nuclei": [{"nucleus": "²H of atom 174", "is": "a hydroxyl's H", "neighbours_(and_how_many_O_each_metal_has)": "nearest O at 0.983 and 1.89 Å; its O has In at 2.16 Å (6 O), In at 2.32 Å (6 O), In at 2.48 Å (6 O)", "C_Q_MHz": {"r²SCAN": 0.24, "LAK": 0.238, "HSE06": 0.241}, "η": {"r²SCAN": 0.06, "LAK": 0.06, "HSE06": 0.06}}, {"nucleus": "¹⁷O of atom 170", "is": "a hydroxyl's O", "neighbours_(and_how_many_O_each_metal_has)": "In at 2.16 Å (6 O), In at 2.32 Å (6 O), In at 2.48 Å (6 O); H at 0.983 Å", "from_the_defect_Å": 0.98, "in_the_perfect_film": "In at 2.07 Å (6 O), In at 2.10 Å (6 O), In at 2.23 Å (6 O)", "moved_from_there_Å": 0.28, "in_the_perfect_film_in_r²SCAN": {"C_Q_MHz": 4.08, "η": 0.41}, "C_Q_MHz": {"r²SCAN": -5.51, "LAK": -5.85, "HSE06": -5.49}, "η": {"r²SCAN": 0.58, "LAK": 0.5, "HSE06": 0.62}}, {"nucleus": "¹¹⁵In of atom 40", "is": "a metal with a share of the trapped electrons", "neighbours": "O at 2.12, 2.32, 2.41, 2.41, 2.53 and 2.64 Å; nearest metal In at 2.87 Å", "from_the_defect_Å": 2.83, "in_the_perfect_film": "O at 2.06, 2.08, 2.10, 2.23, 2.45 and 2.48 Å; nearest metal Zn at 2.88 Å", "moved_from_there_Å": 0.41, "s_electrons_gained_in_r²SCAN": 0.12, "in_the_perfect_film_in_r²SCAN": {"C_Q_MHz": -210, "η": 0.96}, "C_Q_MHz": {"r²SCAN": -353, "LAK": -370, "HSE06": -376}, "η": {"r²SCAN": 0.23, "LAK": 0.22, "HSE06": 0.22}}, {"nucleus": "¹¹⁵In of atom 25", "is": "a metal with a share of the trapped electrons", "neighbours": "O at 2.13, 2.19, 2.21 and 2.24 Å; nearest metal In at 2.87 Å", "from_the_defect_Å": 4.19, "in_the_perfect_film": "O at 2.07, 2.08, 2.13, 2.14 and 2.25 Å; nearest metal Ga at 3.16 Å", "moved_from_there_Å": 0.19, "s_electrons_gained_in_r²SCAN": 0.09, "in_the_perfect_film_in_r²SCAN": {"C_Q_MHz": 332, "η": 0.21}, "C_Q_MHz": {"r²SCAN": -135, "LAK": 127, "HSE06": -136}, "η": {"r²SCAN": 0.81, "LAK": 0.9, "HSE06": 0.89}}], "other_atoms_within_4_Å": {"columns": "the atom (and its neighbours), its distance from the defect in Å, C_Q in MHz in the perfect film in r²SCAN, the same here in r²SCAN, LAK and HSE06, and η here in r²SCAN", "rows": ["O 122 (In2Zn) 1.89 4.56 3.59 3.33 3.72 0.26", "In 2 (6 O) 2.46 -256 -179 -175 -187 0.93", "In 28 (5 O) 2.48 -355 209 205 220 0.96", "Zn 71 (4 O) 2.54 -26.0 -21.8 -22.1 -22.8 0.48", "O 155 (In2Ga) 2.62 4.44 4.62 4.26 4.87 0.71", "O 127 (In3) 2.82 5.65 5.48 5.01 5.81 0.33", "O 110 (In3Zn) 2.83 2.51 3.50 3.23 3.70 0.42", "O 111 (In3Ga) 2.98 -2.33 -2.26 -2.15 -2.36 0.47", "In 45 (6 O) 2.99 145 -111 -110 -114 0.92", "O 134 (InGaZn2) 3.15 1.54 -1.33 -1.32 -1.41 0.66", "O 147 (In2Ga2) 3.50 -3.58 -3.13 -2.98 -3.33 0.65", "O 157 (In2Zn) 3.60 -5.67 -5.51 -5.11 -5.85 0.97", "Ga 50 (4 O) 3.67 21.4 20.9 20.9 21.7 0.64", "Ga 53 (5 O) 3.70 -17.7 -17.5 -17.6 -17.9 0.99", "O 119 (In4) 3.91 2.25 2.07 1.90 2.15 0.44", "In 34 (5 O) 3.93 -186 -225 -223 -239 0.75", "O 146 (In3Zn) 3.99 -2.51 -2.18 -2.12 -2.16 0.31"]}, "run_times": ["r²SCAN ground state, with core levels and field gradients, in VASP, 2 runs (174 to 175 atoms): 667 to 996 s each on 16 vCPUs (AMD EPYC).", "LAK ground state, with core levels and field gradients, in VASP (175 atoms): 789 s on 16 vCPUs (Intel Xeon).", "HSE06 ground state, with core levels and field gradients, in VASP (175 atoms): 2,669 s on 16 vCPUs (Intel Xeon)."]}